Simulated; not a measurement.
{"formula": "S5I2O18", "space_group": "C2/c", "property": "band gap", "method": {"name": "HSE06, without phonons or spin–orbit coupling, but for the values that name the coupling", "program": "dft", "known_error": "In our tests on crystals other than halides to which it gave 4 to 6 eV, HSE06 missed 14 measured band gaps by 0.4 eV on average, nearly always too narrow, and 28 edges of absorption by as much, either way."}, "notes": ["HSE06's band edges were sought on its k-mesh, at points where the ground state's bands lie at or near their edges, and where its own levels pointed to a narrower gap. So a place that symmetry doesn't fix is usually taken from those bands, and is only rough.", "The change that spin–orbit coupling makes to the gap is from HSE06 made self-consistent with it.", "Coordinates of k are in the reciprocal axes of the conventional cell."], "values": {"band_gap_eV": 4.36, "gap_type": "indirect, but nearly direct", "valence_top_at": "near k = (0.05, 0.01, 0.24)", "conduction_bottom_at": "Γ", "least_direct_gap_eV": 4.37, "least_direct_gap_at": "Γ", "band_gap_with_spin_orbit_eV": 4.31, "gap_type_with_spin_orbit": "direct, or nearly so", "least_direct_gap_with_spin_orbit_eV": 4.31}, "structure": {"cell": {"a": 28.927, "b": 5.513, "c": 9.056, "beta": 103.72}, "sites": [["S", "4e", 0, 0.183, 0.25], ["S", "8f", 0.0821, 0.1098, 0.7781], ["S", "8f", 0.2098, 0.456, 0.8271], ["I", "8f", 0.1434, 0.2993, 0.5095], ["O", "8f", 0.0303, 0.3059, 0.373], ["O", "8f", 0.0303, 0.0042, 0.6756], ["O", "8f", 0.0757, 0.1774, 0.9238], ["O", "8f", 0.0897, 0.3062, 0.6789], ["O", "8f", 0.1148, 0.0956, 0.2785], ["O", "8f", 0.1767, 0.4656, 0.1681], ["O", "8f", 0.1913, 0.2422, 0.88], ["O", "8f", 0.2006, 0.3147, 0.4232], ["O", "8f", 0.2418, 0.0232, 0.1789]], "relaxed_in": "r²SCAN+rVV10", "starting_structure": "a calculated one from the Materials Project"}, "ground_state": {"method": "r²SCAN+rVV10", "program": "dft", "energy_above_hull_meV_per_atom": 0, "band_gap_eV": 3.3, "band_gap_with_spin_orbit_eV": 3.26, "magnetic_order": "none"}, "notes_on_the_results": {"notes": ["At their nearest, the two edges' k-points lie 0.18 Å⁻¹ apart."]}, "run_times": {"this_property": ["HSE06 single point with band energies (50 atoms, 10 k-points, bands at 6 k-points): 41 s on 32 vCPUs (AMD EPYC).", "HSE06 single point with band energies (50 atoms, 6 k-points, bands at 1 k-point): 26 s on 16 vCPUs (AMD EPYC).", "HSE06+SOC single point with band energies (50 atoms, 6 k-points, bands at 1 k-point): 1.7 min on 32 vCPUs (AMD EPYC).", "Together these used 82 vCPU-minutes."]}}